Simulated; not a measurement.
{"formula": "BaUBr6", "space_group": "Cc", "property": "electric field gradients and quadrupole couplings", "method": {"name": "r²SCAN+rVV10", "program": "dft", "known_error": "In our tests on 74 crystals, none a known magnet or with a U, 83 quadrupole couplings lay typically 10% from the measured ones, but small ones can be far off, and in four salts with nearly degenerate d orbitals Fe's Mössbauer splittings were mostly 1.6 to 3 times too large."}, "notes": ["The gradients are for atoms at rest. Vzz is the tensor's principal value of largest size. A coupling is the size of eQVzz/h, for the isotope's tabulated quadrupole moment Q (Stone, IAEA, INDC(NDS)-0833, 2021). A site's number counts its element's sites in the structure's order.", "Spin–orbit coupling is left out, which can move the gradients at and beside U. In our tests it moved some heavy elements' by next to nothing, and Bi's in Bi₂Se₃ by over half.", "The gradients are those of the magnetic state, whose order, uneven filling of the orbitals or slight distortion can give a site a gradient or an asymmetry that the structure's symmetry forbids. Where it makes a site's atoms differ, the largest is given. An NQR line leaves out the hyperfine field of that order, which would split it.", "The remaining notes are on the crystal's structure and ground state.", "A partly filled 5f shell has several states in r²SCAN, and a calculation can end in one that is up to 0.1 eV per atom above the lowest, with another gap and another ranking of the magnetic orders.", "The ground state's moments on uranium are the spins alone, without the orbital moments that spin–orbit coupling brings. The real moments on uranium, and their order, may be quite different, or they may vanish.", "r²SCAN puts the filled 5f levels of uranium too high and the empty ones too low, so the real gap may be much wider than r²SCAN's, as it was by 1.5 to 2 eV in our tests of three dioxides.", "r²SCAN+rVV10 can choose the wrong magnetic order, or give one to a crystal that really has none."], "caution": "Some of these results are doubtful; see the notes after them.", "structure": {"cell": {"a": 7.825, "b": 12.887, "c": 12.254, "beta": 101.87}, "sites": [["Ba", "4a", 0, 0.0778, 0], ["U", "4a", 0.0288, 0.4178, 0.0857], ["Br", "4a", 0.0821, 0.4127, 0.457], ["Br", "4a", 0.1857, 0.2937, 0.9469], ["Br", "4a", 0.2038, 0.1236, 0.4487], ["Br", "4a", 0.3748, 0.448, 0.215], ["Br", "4a", 0.3551, 0.0559, 0.1944], ["Br", "4a", 0.459, 0.256, 0.6981]], "relaxed_in": "r²SCAN+rVV10", "starting_structure": "a guess, made by putting other elements into another crystal's structure, and relaxing or resizing it with learned potentials"}, "values": {"sites": {"Ba": {"Vzz_1e21_V_per_m2": 4.35, "asymmetry": 0.54, "isotope": "137Ba", "quadrupole_coupling_size_MHz": 24.8, "highest_NQR_line_MHz": 13.0}, "U": {"Vzz_1e21_V_per_m2": null}, "Br1": {"Vzz_1e21_V_per_m2": -9.68, "asymmetry": 0.61, "Vzz_axis": "at 88° to its shortest bond (to U)", "isotope": "79Br", "quadrupole_coupling_size_MHz": 72.3, "highest_NQR_line_MHz": 38.3}, "Br2": {"Vzz_1e21_V_per_m2": -9.8, "asymmetry": 0.59, "Vzz_axis": "at 89° to its shortest bond (to U)", "isotope": "79Br", "quadrupole_coupling_size_MHz": 73.1, "highest_NQR_line_MHz": 38.6}, "Br3": {"Vzz_1e21_V_per_m2": -9.25, "asymmetry": 0.78, "Vzz_axis": "at 89° to its shortest bond (to U)", "isotope": "79Br", "quadrupole_coupling_size_MHz": 69.1, "highest_NQR_line_MHz": 37.9}, "Br4": {"Vzz_1e21_V_per_m2": -10.6, "asymmetry": 0.77, "Vzz_axis": "at 89° to its shortest bond (to U)", "isotope": "79Br", "quadrupole_coupling_size_MHz": 78.8, "highest_NQR_line_MHz": 43.1}, "Br5": {"Vzz_1e21_V_per_m2": -7.76, "asymmetry": 0.72, "Vzz_axis": "at 86° to its shortest bond (to U)", "isotope": "79Br", "quadrupole_coupling_size_MHz": 57.9, "highest_NQR_line_MHz": 31.4}, "Br6": {"Vzz_1e21_V_per_m2": -7.17, "asymmetry": 0.84, "Vzz_axis": "at 89° to its shortest bond (to U)", "isotope": "79Br", "quadrupole_coupling_size_MHz": 53.5, "highest_NQR_line_MHz": 29.8}}}, "ground_state": {"method": "r²SCAN+rVV10", "program": "dft", "energy_above_hull_meV_per_atom": 49, "magnetic_order": "antiferromagnetic", "kind_of_order_is_decided_in_this_method": false}, "notes_on_the_results": {"notes": ["In 10²¹ V/m², Vzz comes out as +10.2 (asymmetry 0.12) at U. That isn't given as a value, since the f shell may be partly filled, and this calculation can't be relied on for which of its orbitals are filled.", "By Löwdin's projections, Br1's p orbital along the axis of Vzz holds 1.83 electrons, and the two across it 1.73 each on average; Br2's p orbital along the axis of Vzz holds 1.83 electrons, and the two across it 1.74 each on average; Br4's p orbital along the axis of Vzz holds 1.86 electrons, and the two across it 1.76 each on average. These counts move charge from anions to cations, so they compare only between sites with like neighbours, and to about 0.03 electron. In our tests an imbalance of under 0.2 electron followed the gradient poorly.", "Where the asymmetry is near 1, Vzz's sign and axis say little.", "The remaining notes are on the crystal's structure and ground state.", "The crystal's relaxation moved far from the starting structure.", "The crystal's strongest bonds, judged by their lengths, formed layers before its relaxation, and now form a three-dimensional network."]}, "run_times": {"this_property": ["r²SCAN+rVV10 single point with electric field gradients, with its SCF unconverged (32 atoms, 42 k-points, spin-polarised): 24 min on 16 vCPUs (Intel Xeon).", "r²SCAN+rVV10 single point with electric field gradients (32 atoms, 42 k-points, spin-polarised): 28 min on 32 vCPUs (Intel Xeon).", "r²SCAN+rVV10 single point, with its SCF unconverged (32 atoms, 42 k-points, spin-polarised): 18 min on 16 vCPUs (AMD EPYC).", "r²SCAN+rVV10 single point (32 atoms, 42 k-points, spin-polarised): 25 min on 32 vCPUs (Intel Xeon).", "Together these used 39 vCPU-hours."]}}